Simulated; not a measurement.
{"formula": "Y3ZnN", "space_group": "Pm-3m", "property": "electric field gradients and quadrupole couplings", "method": {"name": "r²SCAN", "program": "dft", "known_error": "In our tests on 74 crystals, 83 quadrupole couplings of various elements lay typically 10% from the measured ones, and within 25% four times in five, though small ones can be far off."}, "notes": ["The gradients are for atoms at rest. Vzz is the tensor's principal value of largest size."], "caution": "The crystal's structure or ground state is in some doubt; see the notes after the results.", "structure": {"cell": {"a": 4.764}, "sites": [["Y", "3c", 0, 0.5, 0.5], ["Zn", "1a", 0, 0, 0], ["N", "1b", 0.5, 0.5, 0.5]], "relaxed_in": "r²SCAN", "starting_structure": "a calculated one from the Alexandria database"}, "values": {"sites": {"Y": {"Vzz_1e21_V_per_m2": -15.1, "asymmetry": 0.0, "Vzz_axis": "along ⟨100⟩ (towards a neighbouring N)"}, "Zn": {"Vzz_1e21_V_per_m2": 0.0}, "N": {"Vzz_1e21_V_per_m2": 0.0}}}, "ground_state": {"method": "r²SCAN", "program": "dft", "energy_above_hull_meV_per_atom": 54, "magnetic_order": "none"}, "notes_on_the_results": {"notes": ["Among the atoms of Y, Vzz lies along 3 different directions.", "The remaining notes are on the crystal's structure and ground state.", "The crystal lies 54 meV per atom above another structure of this formula, one from Alexandria in space group Pnma."]}, "run_times": {"this_property": ["r²SCAN single point with electric field gradients, 2 runs (5 atoms): 9 s (2,048 k-points) and 12 s (3,456 k-points) on 4 vCPUs (AMD EPYC)."]}}